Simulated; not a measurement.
{"material": "amorphous Al₅₆Ca₂₅Ge₁₉ oxide", "family": "silicate glasses and oxynitrides", "design": {"base": "Al", "second": "Ge", "second_percent": 19, "third": "Ca", "third_percent": 25, "fourth": null, "fourth_percent": 0, "nitrogen": 0}, "nominal_atomic_percent": {"Al": 22.67, "Ca": 10.12, "Ge": 7.69, "O": 59.51}, "method": "One cell of this glass, which learned potentials quenched from the melt and DFT then relaxed. One cell's values scatter about the glass's. Springs kept the hot anions from pairing. So fast a quench leaves more disorder than a real glass has, and the composition may really crystallise or unmix. VASP then calculated the cells in r²SCAN+rVV10 at one k-point, without spin. A cell counts as relaxed if no force is over 0.15 eV/Å. A learned potential proposes how the ions follow a strain or a field, and directions in which it slides are pinned. That can leave one cell's modulus a fifth too high. The moduli are Voigt's averages, an upper bound. Neighbours are counted within 1.32 times the cation's usual distance to its three nearest anions, and their means are over the cations. The mean bond length averages each kind of bond's median. The formation energy is from the elements' crystals and molecules, whose runs had their own cutoff and k-meshes, with no correction. The electrons' responses are plain r²SCAN's. The spectrum is of independent electrons on a finer mesh, with the empty bands raised by HSE06's shift. Tauc's line is fitted where α is 30,000 to 200,000 per cm, and no gap is given where it ends well below the cells' lowest transitions. The index is at 633 nm, from ε∞ in a finite field, with that spectrum's dispersion.", "check_against_measurements": {"summary": "Against measurements on dense films and bulk glasses of oxides and oxynitrides, this method's mean error, and its root-mean-square error in a change, were: density 1% low and 5% (45 cases); Young's modulus 18% low and 21% (29 cases); index 1% high and 3% (34 cases); dielectric constant κ 3% low and 37% (76 cases); Tauc gap 13% low and 23% (31 cases, and 1 with no value). Over amorphous materials of all sorts, they were 1% high and 2% for 50 bond lengths, and 1% high and 13% for 53 coordination numbers. No formation energy or thermal conductivity was compared.", "properties": {"density": {"bar": "met", "least_change_taken_as_resolved": "12%"}, "Young's modulus": {"bar": "missed, with an error in a change of 21% (23% among films), against a bar of 11% and 64% for predicting no change", "least_change_taken_as_resolved": "26%"}, "refractive index": {"bar": "missed, with an error in a change of 4.1% among films, against a bar of 3.5% and 19% for predicting no change", "least_change_taken_as_resolved": "7%"}, "dielectric constant κ": {"bar": "missed, with an error in a change of 37% (45% among films), against a bar of 15% and 90% for predicting no change", "least_change_taken_as_resolved": "57%"}, "Tauc gap": {"bar": "missed, with an error in a change of 23%, against a bar of 9% and 39% for predicting no change", "least_change_taken_as_resolved": "26%"}, "mean bond length": {"bar": "missed, with an error in a change of 2.7% among films, against a bar of 2% and 22% for predicting no change", "least_change_taken_as_resolved": "4%"}, "mean coordination number": {"bar": "missed, with an error in a change of 13% (15% among films), against a bar of 10% and 69% for predicting no change", "least_change_taken_as_resolved": "17%"}}}, "atoms_in_the_cell": {"Al": 22, "Ca": 10, "Ge": 8, "O": 59}, "density_g_per_cm3": 3.467, "youngs_modulus_gpa": 114.772, "mean_coordination": 4.85, "mean_bond_length_angstrom": 1.994, "formation_energy_ev_per_atom": -2.938, "static_dielectric_constant": 10.252, "refractive_index": 1.721, "tauc_gap_ev": 5.004, "bulk_modulus_gpa": 100.685, "shear_modulus_gpa": 43.806, "electronic_dielectric_constant": 2.906, "hse06_gap_between_levels_at_gamma_ev": 4.626, "failures": [], "structure_from_the_learned_potential": {"cubic_cell_side_angstrom": 10.72, "positions_angstrom": {"Al": [[4.727, 7.283, 7.667], [5.073, 0.273, 0.923], [7.138, 5.164, 7.236], [0.345, 7.085, 1.141], [1.458, 3.845, 8.452], [4.087, 4.081, 7.78], [0.676, 3.322, 0.792], [8.031, 1.333, 1.381], [3.567, 2.472, 1.794], [2.844, 6.137, 9.835], [4.509, 6.431, 4.878], [1.967, 6.51, 6.92], [10.262, 4.856, 6.228], [8.423, 8.034, 7.905], [5.792, 9.433, 8.877], [5.789, 6.683, 10.64], [10.466, 10.1, 2.686], [8.644, 4.897, 1.536], [6.012, 2.197, 8.342], [2.718, 0.408, 4.037], [0.469, 5.03, 3.366], [4.755, 9.468, 5.772]], "Ca": [[2.928, 0.482, 7.651], [1.62, 8.128, 4.392], [8.542, 8.754, 0.363], [3.407, 5.378, 2.263], [8.503, 2.416, 6.494], [4.878, 2.354, 5.232], [7.095, 0.352, 3.941], [9.762, 5.692, 9.211], [8.389, 7.249, 4.33], [1.996, 10.301, 0.578]], "Ge": [[8.302, 0.384, 9.018], [6.275, 3.631, 0.596], [0.544, 9.074, 8.068], [5.556, 8.383, 2.479], [10.706, 1.558, 9.366], [9.669, 9.856, 5.664], [6.77, 4.538, 4.233], [1.698, 3.067, 5.424]], "O": [[0.021, 3.183, 5.893], [7.069, 2.859, 4.493], [8.106, 0.289, 0.009], [2.636, 3.908, 6.697], [4.984, 4.771, 4.377], [8.765, 0.531, 5.39], [5.327, 10.534, 10.025], [7.19, 5.688, 5.505], [4.465, 9.613, 1.904], [1.319, 2.049, 8.338], [2.304, 1.44, 5.488], [7.623, 9.298, 8.846], [10.146, 9.067, 4.13], [5.545, 7.679, 9.197], [3.2, 9.661, 4.931], [10.308, 4.178, 2.012], [10.265, 5.717, 4.709], [4.957, 3.654, 1.72], [2.976, 4.464, 9.143], [3.556, 1.146, 0.707], [6.997, 0.814, 7.929], [9.983, 8.001, 8.762], [1.419, 10.58, 2.956], [2.264, 3.582, 1.397], [3.691, 1.701, 3.358], [8.908, 4.621, 7.216], [1.826, 9.716, 9.045], [4.146, 6.216, 0.272], [10.08, 10.559, 9.11], [1.323, 6.629, 10.502], [0.411, 1.569, 0.362], [3.067, 6.922, 8.232], [6.485, 7.833, 1.055], [2.824, 6.428, 5.393], [7.698, 6.532, 8.251], [9.407, 6.392, 0.825], [0.32, 3.905, 9.866], [9.11, 0.448, 2.443], [5.478, 0.26, 5.408], [7.676, 5.35, 2.943], [0.745, 5.316, 7.515], [4.613, 9.377, 7.558], [1.027, 7.945, 6.72], [1.788, 4.032, 3.98], [4.52, 7.158, 3.237], [1.169, 6.476, 2.6], [4.386, 2.314, 7.693], [5.919, 2.65, 9.991], [6.838, 8.806, 3.565], [6.879, 5.255, 0.198], [9.106, 2.071, 8.807], [7.958, 3.168, 1.175], [5.157, 5.492, 7.497], [6.369, 1.035, 1.853], [6.639, 3.46, 7.324], [10.68, 8.849, 1.376], [8.673, 8.51, 6.261], [0.247, 10.295, 6.748], [5.174, 7.684, 5.926]]}}, "structure_relaxed_by_dft": {"cubic_cell_side_angstrom": 10.647, "positions_angstrom": {"Al": [[4.604, 7.333, 7.73], [5.028, 0.278, 1.005], [6.886, 5.226, 7.137], [0.383, 7.037, 1.122], [1.62, 3.749, 8.32], [4.57, 3.884, 8.044], [0.691, 3.302, 0.805], [8.027, 1.331, 1.358], [3.559, 2.484, 1.784], [2.875, 5.996, 9.803], [4.781, 6.352, 4.943], [2.092, 6.113, 6.797], [10.081, 4.742, 6.166], [8.375, 7.976, 7.854], [5.792, 9.473, 8.811], [5.793, 6.694, 10.559], [10.435, 10.046, 2.659], [8.545, 4.902, 1.46], [5.453, 1.521, 8.802], [2.718, 0.436, 3.98], [0.415, 5.001, 3.323], [4.741, 9.487, 5.801]], "Ca": [[2.605, 0.358, 7.382], [1.693, 8.016, 4.44], [8.599, 8.684, 0.271], [3.419, 5.377, 2.411], [8.072, 2.417, 6.539], [4.783, 2.38, 5.367], [7.142, 0.442, 3.959], [9.691, 5.576, 9.13], [8.358, 7.195, 4.289], [1.869, 10.307, 0.468]], "Ge": [[8.281, 0.463, 8.925], [6.22, 3.673, 0.497], [0.696, 8.698, 7.94], [5.679, 8.335, 2.472], [10.575, 1.754, 9.281], [9.678, 9.776, 5.656], [6.636, 4.463, 4.117], [1.628, 3.093, 5.401]], "O": [[10.573, 3.097, 5.81], [7.063, 2.827, 4.427], [8.066, 0.278, 10.644], [2.624, 3.949, 6.654], [4.862, 4.631, 4.216], [8.746, 0.533, 5.562], [5.377, 0.107, 9.907], [6.72, 5.816, 5.363], [4.505, 9.471, 1.824], [1.288, 2.005, 8.198], [2.26, 1.476, 5.383], [7.584, 9.284, 8.734], [10.127, 9.021, 4.094], [5.434, 7.814, 9.237], [3.184, 9.658, 4.955], [10.204, 4.16, 1.955], [10.118, 5.644, 4.666], [4.964, 3.622, 1.667], [3.088, 4.349, 9.109], [3.554, 1.164, 0.663], [6.858, 0.897, 7.956], [9.929, 7.913, 8.729], [1.459, 10.538, 2.874], [2.271, 3.598, 1.405], [3.755, 1.665, 3.304], [8.592, 4.594, 6.974], [1.844, 9.459, 8.981], [4.18, 6.166, 0.314], [10.018, 0.011, 8.893], [1.328, 6.452, 10.444], [0.377, 1.566, 0.369], [2.97, 6.824, 8.199], [6.578, 7.816, 1.019], [3.022, 6.341, 5.32], [7.631, 6.494, 8.232], [9.366, 6.378, 0.797], [0.367, 3.766, 9.749], [9.099, 0.505, 2.46], [5.527, 0.294, 5.382], [7.64, 5.299, 2.923], [0.658, 5.138, 7.464], [4.53, 9.504, 7.588], [1.057, 7.559, 6.616], [1.738, 4.034, 3.94], [4.747, 7.089, 3.284], [1.152, 6.459, 2.615], [4.151, 2.055, 7.806], [5.668, 3.086, 9.603], [6.965, 8.837, 3.518], [6.916, 5.282, 0.211], [8.921, 2.235, 8.812], [7.886, 3.139, 1.028], [5.166, 5.617, 7.764], [6.358, 1.046, 1.822], [6.082, 3.574, 6.988], [0.009, 8.81, 1.325], [8.689, 8.402, 6.216], [0.469, 9.981, 6.643], [5.136, 7.742, 6.036]]}}, "run_times": ["melt and quench on the learned potential PET-MAD-S 1.6 (with VASP's single points, to correct its pressure), 6 runs (96 to 104 atoms): 5,632 to 10,780 s each on 4 vCPUs (AMD EPYC).", "r²SCAN+rVV10 relaxation in VASP, 6 runs (96 to 104 atoms): 304 to 1,564 s each on 16 vCPUs (AMD EPYC, Intel Xeon).", "r²SCAN response to a field in VASP, 4 runs (96 to 104 atoms): 611 to 1,290 s each on 16 vCPUs (Intel Xeon).", "r²SCAN+rVV10 force constants in VASP, 4 runs (96 to 104 atoms): 527 to 1,431 s each on 16 vCPUs (AMD EPYC, Intel Xeon).", "r²SCAN+rVV10 elastic constants in VASP, 6 runs (96 to 104 atoms): 1,141 to 2,196 s each on 16 vCPUs (AMD EPYC, Intel Xeon).", "HSE06 levels in VASP, 4 runs (96 to 104 atoms): 120 to 244 s each on 16 vCPUs (AMD EPYC, Intel Xeon).", "r²SCAN optical spectrum in VASP, 4 runs (96 to 104 atoms): 581 to 606 s each on 16 vCPUs (AMD EPYC, Intel Xeon)."]}